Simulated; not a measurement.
{"formula": "YbTe", "space_group": "Fm-3m", "property": "the electronic and static permittivities, Born charges and optical vibrations at Γ", "method": {"name": "the dielectric response, starting from the crystal as relaxed in r²SCANh", "program": "our DFT code", "as_run": ["Our DFT code calculated the response to a field and the vibrations at Γ by perturbation theory in r²SCANh, for the relaxed crystal."], "in_general": "Perturbation theory gives the electronic permittivity and, except in most magnets, the Born charges. Where it can't take the ground state's functional, another stands in. Harmonic vibrations give the ions' part. Against measurements, r²SCAN's electronic permittivity was typically 5% off (HSE06's 2%), at worst 31% high or 66% low, and the top frequency 3%. Across 120 crystals, r²SCAN's static permittivity was typically 4% off below 20, and 21% above. Our DFT code gives the electrons' response and force constants. A repeat uses VASP. Our own scripts take slopes where runs give only forces or Berry phases, impose symmetry and sum rules, find the modes, and apply Gonze and Lee's formulas."}, "notes": ["Our DFT code calculated the response to a field and the vibrations at Γ by perturbation theory in r²SCANh, for the relaxed crystal."], "caution": "Some of these results are doubtful; see the notes after them.", "structure": {"cell": {"a": 6.335}, "sites": [["Yb", "4a", 0, 0, 0], ["Te", "4b", 0.5, 0.5, 0.5]], "relaxed_in": "r²SCANh", "starting_structure": "a measured one from the Crystallography Open Database"}, "values": {"electronic_permittivity": null, "static_permittivity": null, "refractive_index": null, "birefringence": null, "lowest_optical_vibration_at_Γ_in_cm⁻¹": null, "highest_vibration_at_Γ_without_the_longitudinal_shift_in_cm⁻¹": null, "highest_vibration_at_Γ_with_the_longitudinal_shift_in_cm⁻¹": null}, "notes_on_the_results": {"notes": ["This tool's values are printed only as calculated, and are too unsure to count as results. The response to a field didn't converge with the k-points of our usual mesh, nor with those of a finer one.", "Electronic permittivity ε∞, with the ions held: 8.46. Well below the gap and above the vibrations, the mean gives a refractive index of 2.909.", "Born charges in e, as means over directions: Yb +2.47, Te −2.47.", "Static permittivity, with the ions free and the cell held: 13.9. The ions' part comes from the vibration at 109 cm⁻¹, whose kinetic energy is 58% Te and 42% Yb.", "Optical vibrations at Γ, without the longitudinal shift, in cm⁻¹: 109* (×3). Those marked * are infrared-active. With the field that a long polar wave brings, the highest frequency in any direction is 139 cm⁻¹."], "on_the_method": {"caveats": ["This tool's values are printed only as calculated, and are too unsure to count as results."]}}, "run_times": {"this_calculation": ["Our DFT code, r²SCANh DFPT Γ-point phonons with their ground state (2 atoms, 9×9×9 k-mesh): 87 s on 32 vCPUs (Intel Xeon).", "Our DFT code, r²SCANh single point (2 atoms, 5×5×5 k-mesh): 16 s on 16 vCPUs (Intel Xeon).", "Our DFT code, r²SCANh DFPT permittivity and Born charges with their ground state (2 atoms, 5×5×5 k-mesh): 76 s on 16 vCPUs (Intel Xeon).", "Our DFT code, r²SCANh DFPT permittivity and Born charges with their ground state (2 atoms, 8×8×8 k-mesh): 26 s on 32 vCPUs (AMD EPYC).", "Together these used 85 vCPU-minutes."]}}